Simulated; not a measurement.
{"formula": "La3MgIn12", "space_group": "P4/mmm", "property": "optical response and colour of a metal", "method": {"name": "r²SCAN", "program": "dft", "known_error": "In our tests on 21 metals, its reflectance near 633 nm missed the measured one by 4 percentage points in the median, but by 19 to 28 in copper, TiN and AuAl₂, and in an earlier test by 38 in VN."}, "notes": ["The spectrum is that of independent particles, without local fields or spin–orbit coupling. The free electrons' damping isn't calculated, but taken as 0.1 eV. The transitions between bands are smeared by 0.1 eV, and their lifetimes, which would smooth peaks and dips, are left out.", "A reflectance is a flat surface's at normal incidence, and the colour is that of its mirror reflection in daylight. They and ε are means over polarisations. The film is free-standing and has that mean ε, and the sunlight is AM1.5G. The sphere is far smaller than the wavelength, and a value for a range is a mean over photon energy.", "r²SCAN misplaces the f levels of La, so the transitions from or to them are unreliable.", "The lowest plasmon is taken as the first energy at which ε₁ rises through zero with an ε₂ under 2, or under 5 if that zero is sharp. The strongest peak of energy loss can lie far higher. Over 8 eV ε₁ often grazes zero, so the plasmon can be many eV wide, and another zero could have counted. Its energy hasn't been tested against measurement."], "values": {"unscreened_plasma_energy_of_free_electrons_eV": 4.62, "least_unscreened_plasma_energy_over_polarisations_eV": 3.46, "polarisation_of_plasmon_and_onset": "across c", "lowest_plasmon_eV": 11.7, "interband_onset_eV": null, "reflectance_percent": {"450 nm": 73, "550 nm": 75, "633 nm": 76, "650 nm": 76}, "permittivity_at_633_nm": {"ε1": -22, "ε2": 24}, "interband_ε2": {"0.5 eV": 80, "0.75 eV": 88, "1 eV": 72, "1.25 eV": 53, "1.5 eV": 40, "2 eV": 22, "3 eV": 8.3, "5 eV": 5.5}, "plasmonic_quality_−ε1/ε2_at_633_nm": 0.94, "colour_CIELAB": {"L*": 90, "a*": -1, "b*": 2, "C*": 2}, "sunlight_absorbed_by_an_opaque_piece_percent": 25, "daylight_through_a_10_nm_film_percent": 18, "width_of_hyperbolic_range_eV": 0.0, "absorption_of_a_small_sphere_in_water_um2_per_um3": {"400 to 700 nm": 12, "700 to 1350 nm": 2.5}, "mean_interband_ε2_from_800_to_2500_nm": 66}, "structure": {"cell": {"a": 4.734, "c": 18.842}, "sites": [["La", "1a", 0, 0, 0], ["La", "2g", 0, 0, 0.2589], ["Mg", "1b", 0, 0, 0.5], ["In", "1c", 0.5, 0.5, 0], ["In", "1d", 0.5, 0.5, 0.5], ["In", "2h", 0.5, 0.5, 0.2437], ["In", "4i", 0, 0.5, 0.1282], ["In", "4i", 0, 0.5, 0.3871]], "relaxed_in": "r²SCAN", "starting_structure": "a calculated one from the Alexandria database"}, "ground_state": {"method": "r²SCAN", "program": "dft", "energy_above_hull_meV_per_atom": 14, "magnetic_order": "none"}, "notes_on_the_results": {"notes": ["The free electrons' plasma energy is 4.62 eV (5.1 across c and 3.5 along c). The plasmon is given for light polarised across c, where the crystal conducts best. With the transitions between bands, the lowest plasmon lies at 11.70 eV, where that polarisation's ε₁ rises through zero and ε₂, with the free electrons' part, is 0.16.", "For light polarised across c, the ε₂ of the transitions between bands is already over 1 at 0.3 eV, the lowest energy that is looked at, so no onset is given. A clear window, in which it stays under 1 just above the plasmon, is looked for only where the plasmon lies under 5 eV.", "At 633 nm, depending on the polarisation, it reflects 78% across c and 73% along c, a contrast of 5 points.", "The absorption of a small sphere of it in water has no strong, clear peak between 0.5 and 5 eV, but rises to 91 μm² per μm³ by 5 eV. The sphere's plasmon needs ε₁ near −3.5 and a small ε₂.", "From 0.46 eV to 0.80 eV, ε₁ is negative for one polarisation and positive for another. But to count as hyperbolic it has to be larger in size than ε₂ in both, and no such range is 0.05 eV wide. Within that stretch it comes nearest at 0.60 eV, where ε is −52 + 77i across c and 24 + 109i along c."]}, "run_times": {"this_property": ["r²SCAN single point with independent-particle optics (16 atoms, 243 k-points, 253 bands, k·p interpolation between the k-points): 49 s on 16 vCPUs (AMD EPYC)."]}}